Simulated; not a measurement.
{"formula": "Sr2Pd2Ga", "space_group": "Immm", "property": "Bader charges", "method": {"name": "r²SCAN, with Bader's analysis of the density", "program": "our DFT code", "known_error": "In our tests on over 100 crystals, our DFT code's and VASP's mean charges of an element differed by 0.01 e in the median, and by about 0.3 e at most, in perchlorates, where our DFT code's match a calculation with all the electrons."}, "notes": ["A Bader charge is not an oxidation state: in a salt it's usually smaller, and in an alloy it also counts how the atoms share the space.", "Our own script averages the atoms' charges, and gives any maximum of the density on a bond between two like atoms of a non-metal or metalloid to those atoms.", "Electrons between the atoms, as in an electride, count as an atom's unless the density has a maximum there."], "caution": "The crystal's structure or ground state is in some doubt; see the notes after the results.", "values": {"mean_charges_e": {"Sr": 1.3, "Pd": -1.15, "Ga": -0.3}, "mean_basin_volumes_Å3": {"Sr": 20.4, "Pd": 28.1, "Ga": 24.5}}, "structure": {"cell": {"a": 4.318, "b": 5.862, "c": 9.593}, "sites": [["Sr", "4i", 0, 0, 0.3071], ["Pd", "4g", 0, 0.241, 0], ["Ga", "2b", 0, 0.5, 0.5]], "relaxed_in": "r²SCAN", "starting_structure": "a calculated one from the Alexandria database"}, "ground_state": {"method": "r²SCAN", "program": "our DFT code", "energy_above_hull_meV_per_atom": 20, "magnetic_order": "none"}, "notes_on_the_results": {"notes": ["The remaining notes are on the crystal's structure and ground state.", "The crystal lies 20 meV per atom above another structure of this formula, one built by analogy with a form of Sr₂Pd₂In, in space group C2/c."]}, "run_times": {"this_property": ["Our DFT code, r²SCAN single point with Bader charges (5 atoms, 800 k-points): 32 s on 4 vCPUs (Intel Xeon)."]}}